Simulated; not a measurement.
{"formula": "TbMnB4", "space_group": "Pbam", "property": "Bader charges", "method": {"name": "r²SCAN, with Bader's analysis of the density", "program": "our DFT code", "known_error": "In our tests on ten compounds of lanthanides with 4f in the core, our DFT code's charge on the lanthanide was 0.03 to 0.08 e higher than VASP's, and no other element's differed by more."}, "notes": ["Sites are numbered by element in the order of the structure's list, and are given only where an element's atoms differ by 0.05 e or more.", "A Bader charge is not an oxidation state: in a salt it's usually smaller, and in an alloy it also counts how the atoms share the space.", "Our own script averages the atoms' charges, and gives any maximum of the density on a bond between two like atoms of a non-metal or metalloid to those atoms.", "Electrons between the atoms, as in an electride, count as an atom's unless the density has a maximum there.", "The remaining notes are on the crystal's structure and ground state.", "Tb is calculated as trivalent, with its 4f electrons held in the core, so their moment and levels are left out. Its PAW file is pslibrary's, regenerated with an added f projector that was set by agreement with VASP.", "r²SCAN can give a metal moments that are too large, or that the real one lacks, and can choose the wrong order."], "structure": {"cell": {"a": 5.952, "b": 11.537, "c": 3.418}, "sites": [["Tb", "4g", 0.1267, 0.1508, 0], ["Mn", "4g", 0.1326, 0.4139, 0], ["B", "4h", 0.0235, 0.6906, 0.5], ["B", "4h", 0.1121, 0.5465, 0.5], ["B", "4h", 0.1378, 0.9676, 0.5], ["B", "4h", 0.2163, 0.8151, 0.5]], "relaxed_in": "r²SCAN", "starting_structure": "a calculated one from the Materials Project"}, "values": {"mean_charges_e": {"Tb": 1.64, "Mn": 0.72, "B": -0.59}, "charges_of_unlike_sites_e": {"B1": -0.59, "B2": -0.61, "B3": -0.56, "B4": -0.59}, "mean_basin_volumes_Å3": {"Tb": 13.6, "Mn": 9.7, "B": 8.8}}, "ground_state": {"method": "r²SCAN", "program": "our DFT code", "energy_above_hull_meV_per_atom": 0, "magnetic_order_without_4f_moments": "antiferromagnetic"}, "run_times": {"this_property": ["Our DFT code, r²SCAN single point with Bader charges (48 atoms, 216 k-points, spin-polarised): 3.3 min on 16 vCPUs (AMD EPYC)."]}}